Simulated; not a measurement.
{"step": "Al(C2H5)F2* → Al(C2H5)F* + F*", "face": "Al₃Ti(110)", "about": "Part of a network of reactions for the thermal atomic layer deposition of Al3Ti on itself. The slab was cut from the crystal at rev-vdW-DF2's lattice (a = 3.833, c = 8.610 Å), and is 8.1 Å thick, with its lowest 57% of atoms held and Al outermost. In rev-vdW-DF2 it had the lowest surface energy of 23 endings of 9 low-index faces that aren't polar, each in its smallest cell, at chemical potentials midway between those of the film's equilibria with its two neighbouring solids. In rev-vdW-DF2's tests of this slab with Cl, CO and an adatom, a finer k-mesh than the energies' moved an energy of adsorption by up to 0.03 eV (1.9%), a wider cell (where the site was the same) by 0.007 eV (0.5%), and more held layers by 0.07 eV (4.5%), where the percentages are of those energies' mean size.", "method": "Plane-wave PAW DFT in our DFT code. rev-vdW-DF2 made the structures and vibrations, from starts that learned potentials proposed, and r²SCAN+rVV10, optB88-vdW and RPBE are single points on those structures. optB88-vdW is close kin to rev-vdW-DF2, so their agreement shows little, and RPBE has no dispersion, so it binds large fragments too weakly. A star marks what is adsorbed. Each fragment is alone in its cell on a clean face, where a film that grows is crowded and rough. Energies are electronic, with no zero-point energy unless they say so. The slab is Al66Ti18, with its lowest 48 atoms held, in a cell of 1.40 nm² by 27.5 Å, with a dipole correction. Its k-mesh is 2×2 shifted for structures and 3×3 shifted for energies, which are extrapolated from a Gaussian smearing of 0.2 eV. Each energy had a search for lower electronic states. rev-vdW-DF2's also tested for a magnet, and the other methods have spin only where it found one. Wavenumbers are with the slab held still, so by the reduced mass the stretch of a bond to one of its atoms is too low, by up to about half where that atom is much the lighter. Reactants and products are each at their lowest found, and apart, from runs that aren't among those timed here. Free molecules and solids were relaxed in rev-vdW-DF2 too, in cells and meshes of their own, and each method has one cutoff for them and the slab. Atoms count as bonded within 1.22 times the sum of their covalent radii plus 0.1 Å, and hollows of different stacking aren't told apart.", "search": "The learned potential PET-MAD began 18 scans and 40 guesses with the bonds half made, and refined the lowest, which it also tried at 24 other places. Another learned potential climbed from 32 copies of the lowest tops. DFT tried 3 of the lowest paths, and a lower one may exist. Moves between sites and conformers are taken to be faster than the step. One calculator jumped between all these structures, which is the likely cause of any warning on its trajectory's energy.", "known_errors": ["Against 15 barriers of small molecules on Ru, Rh, Ir and NiAl, derived from measurements (three are those of functionals that match molecular beams, one of them RPBE), the mean absolute error was 0.41 eV (46% of the mean size) in rev-vdW-DF2, 0.50 (55%) in r²SCAN+rVV10, 0.35 (39%) in optB88-vdW and 0.16 (18%) in RPBE. On average rev-vdW-DF2 put the 7 from the gas 0.56 eV (77%) too low, the 5 splittings on the surface 0.29 eV (31%) too low and the 3 recombinations 0.28 eV (22%) too high. In rev-vdW-DF2, 29 differences between them of over 0.2 eV (0.87 on average) were 58% off, and 86% had the right sign. So rev-vdW-DF2 missed our pass mark (0.2 eV and 25%, with differences under 50% off and 85% right in sign). RPBE met it. Trends between faces are barely tested. No measured case had a halogen, a precursor or a large ligand, or was on Mo or a silicide.", "In all 26 whole reactions that were checked against tabulated enthalpies (of metal halides, carbonyls and RuO₄), all four methods put the way from the gaseous precursor to the film too far uphill, by a mean 1.6 to 1.9 eV a molecule (47% to 57% of the mean size). Their spread doesn't show this error, and how it's shared among the steps is unknown.", "A random 162 steps were searched again on PET-MAD alone, about three times as hard and from another seed. In rev-vdW-DF2 its top was over 0.1 eV lower (about 14% of a typical barrier) in 24, and that much higher in 11. Only 10 of the lower ones were converged saddles that lead to the products, and those were at most 0.5 eV lower.", "As a test of the program alone, VASP made r²SCAN+rVV10 single points on the same structures for 1099 steps of smaller fragments without spin. Its barriers differed from our DFT code's by a mean 0.004 eV (0.6% of their mean size), and by at most 0.03."], "outcome": "The top is a saddle that was converged on DFT's forces, with a negative curvature along its mode. DFT relaxations from its two sides gave the structures before and after it. Those could stop at 0.05 eV/Å, so either may be a shelf and no true minimum.", "top_above_the_reactants_eV": {"rev-vdW-DF2": 0.58, "r²SCAN+rVV10": 0.67, "optB88-vdW": 0.6, "RPBE": 0.51, "range": "0.16 eV, 27% of their mean size (0.09 eV without RPBE)"}, "top_above_the_free_molecule_eV": {"rev-vdW-DF2": -1.34, "r²SCAN+rVV10": -1.51, "optB88-vdW": -1.35, "RPBE": -0.63, "range": "0.88 eV, 73% of their mean size (0.17 eV without RPBE)", "signs": "agree"}, "reaction_energy_eV": {"rev-vdW-DF2": 0.46, "r²SCAN+rVV10": 0.5, "optB88-vdW": 0.49, "RPBE": 0.41, "range": "0.09 eV, 19% of their mean size (0.04 eV without RPBE)", "signs": "agree"}, "rates": {"about": "By transition-state theory, at kT/h over the highest in free energy of the top and the two sides, with no tunnelling, diffusion or count of equivalent paths. Where two fragments meet, a constant is per site, and is to be multiplied by both coverages. The adsorbate's atoms vibrate harmonically on a rigid slab, with imaginary modes and those under 50 cm⁻¹ raised to that, which understates the entropy of what is loosely bound.", "°C": [200, 300, 400], "forward": {"rev-vdW-DF2_zero_point_change_to_the_top_eV": -0.02, "rev-vdW-DF2_prefactor_over_the_top_at_300_°C_per_s": "1.0e+13", "log10_rate_constant_per_s": {"rev-vdW-DF2": [7.0, 8.1, 8.9], "r²SCAN+rVV10": [6.1, 7.3, 8.2], "optB88-vdW": [6.8, 8.0, 8.7], "RPBE": [7.8, 8.7, 9.4], "range": [1.7, 1.4, 1.2], "range_without_RPBE": [0.9, 0.8, 0.7]}}, "backward": {"rev-vdW-DF2_zero_point_change_to_the_top_eV": -0.01, "rev-vdW-DF2_prefactor_over_the_top_at_300_°C_per_s": "4.5e+12", "log10_rate_constant_per_s": {"rev-vdW-DF2": [11.4, 11.7, 11.8], "r²SCAN+rVV10": [10.9, 11.2, 11.5], "optB88-vdW": [11.5, 11.7, 11.9], "RPBE": [11.6, 11.8, 11.9], "range": [0.7, 0.6, 0.4], "range_without_RPBE": [0.6, 0.5, 0.4]}}, "from_the_gas": {"about": "Of an ideal gas that is trapped at every collision, and then either leaves or takes this step, on 15 sites a nm².", "collisions_per_site_and_s_at_10_Pa": [8300.0, 7600.0, 7000.0], "log10_chance_per_collision": {"rev-vdW-DF2": [0.0, 0.0, 0.0], "r²SCAN+rVV10": [0.0, 0.0, 0.0], "optB88-vdW": [0.0, 0.0, 0.0], "RPBE": [0.0, -0.2, -0.5], "range": [0.0, 0.2, 0.5], "range_without_RPBE": [0.0, 0.0, 0.0]}}}, "in_rev-vdW-DF2": {"apart": {"Al(C2H5)F2*": "Al to 4 Al and 1 Ti; F to 1 Al (×2)", "Al(C2H5)F*": "Al to 4 Al and 1 Ti; F to 1 Al", "F*": "F to 2 Al"}, "along_the_path": {"before": {"eV_against_the_top_on_the_structures_mesh": -0.58, "parting_Al1–F9_Å": 1.87, "bonded": "Al to 4 Al and 1 Ti; F to 1 Al (×2)"}, "top": {"eV_against_the_top_on_the_structures_mesh": 0.0, "parting_Al1–F9_Å": 3.12, "bonded": "Al to 4 Al and 1 Ti; F to 1 Al (×2)"}, "after": {"eV_against_the_top_on_the_structures_mesh": -0.12, "parting_Al1–F9_Å": 3.53, "bonded": "Al to 4 Al and 1 Ti; F to 2 Al; F to 1 Al"}}, "at_the_top": {"bonds_to_the_slab_Å": {"Al1–Ti(s)": [2.7], "Al1–Al(s)": [2.79, 2.85, 2.99, 3.12], "F9–Al(s)": [1.77], "F10–Al(s)": [1.87]}, "own_bonds_Å": {"Al1–C2": 1.97, "C2–C5": 1.53, "Al1–F10": 1.89}, "bader_charge_e": -1.44, "bader_charges_e": {"Al1": 1.17, "C2": -0.66, "C5": 0.03, "F9": -0.94, "F10": -0.97}, "work_function_eV": {"clean": 4.3, "with_it": 4.42}, "d_band_centre_of_the_bonded_atoms_when_clean_eV": 1.23, "largest_move_of_a_slab_atom_Å": 0.14, "wavenumbers_cm-1": "120i 31 75 81 101 109 119 170 186 229 270 333 435 459 573 588 895 929 997 1165 1212 1359 1390 1431 1452 2899 2908 2940 2959 2968", "structure_Å": "Al1 0.00 0.00 1.43; C2 0.62 0.48 3.24; H3 0.94 -0.46 3.72; H4 -0.29 0.81 3.78; C5 1.72 1.54 3.35; H6 2.64 1.23 2.84; H7 1.99 1.75 4.40; H8 1.41 2.51 2.91; F9 -2.23 2.17 1.59; F10 -1.24 -1.36 1.84; Ti(s) 0.05 0.19 -1.26; Al(s) -1.41 -2.01 0.10; Al(s) 1.42 2.36 -0.04; Al(s) 1.42 -1.98 -0.07; Al(s) -1.32 2.33 0.09"}}, "notes": ["No barrier was sought between the gas and its adsorbed state."], "run_times": ["a search for a fragment's poses with the learned potential PET-MAD (94 atoms): 561 s on 16 vCPUs (AMD EPYC).", "a search for a step's saddles with the learned potential PET-MAD (94 atoms): 1,378 s on 16 vCPUs (AMD EPYC).", "rev-vdW-DF2 search for a saddle and its ends in our DFT code, with the learned potential PET-MAD choosing the steps (94 atoms): 1,058 s on 16 vCPUs (Intel Xeon).", "rev-vdW-DF2 relaxation of a slab in our DFT code (84 atoms): 22 s on 16 vCPUs (AMD EPYC).", "rev-vdW-DF2 single point on a slab in our DFT code, with a search for lower electronic states, 3 runs (84 to 94 atoms): 15 to 445 s each on 16 vCPUs (AMD EPYC, Intel Xeon).", "r²SCAN+rVV10 single point on a slab in our DFT code, with a search for lower electronic states, 2 runs (84 to 94 atoms): 85 to 135 s each on 16 vCPUs (AMD EPYC).", "optB88-vdW single point on a slab in our DFT code, with a search for lower electronic states, 2 runs (84 to 94 atoms): 29 to 123 s each on 16 vCPUs (AMD EPYC).", "RPBE single point on a slab in our DFT code, with a search for lower electronic states, 2 runs (84 to 94 atoms): 21 to 37 s each on 16 vCPUs (AMD EPYC).", "searches for saddles and their ends with a learned potential, and not DFT (94 atoms): 19 s on one shared H100.", "rev-vdW-DF2 force constants of an adsorbate by finite differences in our DFT code, 2 runs (94 atoms): 374 to 425 s each on 16 vCPUs (AMD EPYC)."]}